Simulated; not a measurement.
{"formula": "Sn2O(CN2)", "space_group": "Pccn", "property": "point defect", "of": {"defect": "Sn vacancy"}, "method": {"name": "HSE06 supercell at one k-point, with the atoms held where r²SCAN left them after a search in PBEsol, and corrected for its size", "program": "VASP 6.6.1, with our DFT code for the band gap and the permittivities, and pydefect 0.10.1 for the correction"}, "notes": ["Charges from +2 to −2 were calculated, in a supercell of 96 atoms whose images lie 11.1 Å apart. There, at one mean-value k-point, away from Γ, VASP relaxed 31 defect structures with PBEsol, and then, with r²SCAN, the best at each charge that the defect held. A relaxation stops, often at its first step in the second functional, once it is predicted to gain under 4 meV more in the first or 8 meV in the second, and that gain is counted. One that runs out of steps may have up to 50 meV left. The size correction (after Kumagai and Oba) uses a static permittivity of 12 to 69 by axis.", "At a charge of 0 or above, the vacancy's holes can bond the anions around it in many ways. So further starting structures brought those anions together, or moved one towards the empty site. The most promising new structures, if any, were also relaxed in r²SCAN, and count where it finds them clearly lower. A still lower one isn't ruled out.", "A shallow level's depth isn't the hybrid's own, since the model takes its mass and permittivity from the study in r²SCAN.", "The remaining notes are on the crystal's structure and ground state.", "The gap in r²SCAN is typically 20 to 30% too narrow, by our tests."], "caution": "Some of these results are doubtful; see the notes after them.", "values": {"host_band_gap_eV": 2.0, "stable_charges": [0, -1, -2], "transition_levels": [{"charges": "0/-1", "above_valence_band_eV": 0.01, "below_conduction_band_eV": 1.98, "kind": "shallow acceptor"}, {"charges": "-1/-2", "above_valence_band_eV": 0.05, "below_conduction_band_eV": 1.95, "kind": "shallow acceptor"}]}, "structure": {"cell": {"a": 5.46, "b": 13.506, "c": 5.561}, "sites": [["Sn", "8e", 0.0476, 0.1505, 0.4651], ["C", "4a", 0, 0, 0], ["O", "4c", 0.25, 0.25, 0.2504], ["N", "8e", 0.1231, 0.0665, 0.0874]], "relaxed_in": "r²SCAN", "starting_structure": "a calculated one from the Materials Cloud three-dimensional crystals database, as copied in the data set Massive Atomic Diversity"}, "ground_state": {"method": "r²SCAN", "program": "our DFT code", "energy_above_hull_meV_per_atom": 78, "magnetic_order": "none"}, "notes_on_the_results": {"notes": ["VASP then ran HSE06 on two of the defect's structures and on the perfect cell, with the atoms held. Those are the states that were stable in r²SCAN or might become so, and the hybrid hasn't tested any other charge. The valence-band top is the perfect cell's highest level, moved by r²SCAN's step from its k-point to the true top, and the gap of 2.0 eV is HSE06's by our DFT code. These values leave out spin–orbit coupling, which hardly changes the ground state's gap.", "As the Fermi level rises through the gap, the defect's charge goes from 0 to −1, then −2. (0/−1) is shallow: no deeper state of its hole was found, and a hydrogen-like model with a calculated band mass of 0.61 free-electron masses binds it by roughly 0.012 eV. (−1/−2) is shallow: no deeper state of its hole was found, and a hydrogen-like model with a calculated band mass of 0.61 free-electron masses binds it by roughly 0.046 eV. No positive state was found to be stable in the gap.", "Counting from the valence-band top, the study from r²SCAN's energies, in the same gap, has (0/−1) shallow, about 0.012 eV from the valence-band top by a hydrogen-like model; (−1/−2) shallow, about 0.046 eV from the valence-band top by a hydrogen-like model.", "At a charge of −2, its 2 nearest O (at first 2.11 to 2.35 Å away) move by up to 0.3 Å outwards, and its 2 nearest N (at first 2.23 to 2.42 Å away) move about 0.2 Å outwards.", "In HSE06 some of the charge is in a band at a charge of −1, so that state is left out.", "These further numbers aren't settled. A state at a charge of −1 isn't counted, since some of the charge is in a band. If it is counted, then by HSE06's own states, at −1 and −2, (−1/−2) lies 0.14 eV inside the valence band. The energy of so spread a hole depends on the cell. At its one k-point, the perfect crystal's highest filled level lies 0.25 eV below the valence-band top, and the hole gains up to 0.08 eV by exchange with itself."], "on_the_method": {"known_error": "This sort of defect wasn't checked systematically, but donors' levels deeper than 0.1 eV were 0.3 eV from measured ones on average, and anion vacancies' 0.5 eV."}}, "run_times": {"this_property": ["Our DFT code, r²SCAN single point (24 atoms, 24 k-points): 17 s on 4 vCPUs (AMD EPYC).", "Our DFT code, HSE06 single point with band energies (24 atoms, 24 k-points, bands at 3 k-points): 3.6 min on 16 vCPUs (AMD EPYC).", "Our DFT code, r²SCAN single point with band energies (24 atoms, 64 k-points, bands at 4 k-points): 27 s on 4 vCPUs (AMD EPYC).", "Our DFT code, r²SCAN DFPT Γ-point phonons, permittivity and Born charges with their ground state (24 atoms, 40 k-points, further k-points of its own for the field's response): 1.8 min on 16 vCPUs (AMD EPYC).", "Our DFT code, r²SCAN DFPT Γ-point phonons with their ground state (24 atoms, 168 k-points): 3.5 min on 16 vCPUs (AMD EPYC).", "pydefect, finite-size charge corrections, 29 runs: 2 to 4 s each on 4 vCPUs, summing to 83 s.", "Its runs, timed or not, include those on the perfect crystal, and the semilocal search for the defect's structures."]}}